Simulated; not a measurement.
{"subject": "A step of wet etching: the In–As bond of In(OH)₂(H₂O)–AsH₂, attacked in water by H₂SO₄, with 3 further water molecules", "context": "The cluster is a free molecule that stands for one site of InAs, with no lattice to hold it. A metal starts with at most four neighbours here, fewer than it has in many solids, and so may react far more easily than its film. Its levels include its uptake of water, which is taken to be fast, so they aren't like for like with a nonmetal's. It can take up only the case's own few waters, which it shares with any second metal, so it may still have too few. The etchant is met in hot sulfuric acid. Clusters and etchants are crossed systematically, so this needn't be a workable etch, and one step's rate isn't a film's etch rate.", "cluster_smiles": "[OH][In:1]([OH])(<-[OH2])[AsH2:2]", "etchant_smiles": "[OH:3]S(O)(=O)=O", "numbered_atoms": "1 is the centre, 2 leaves it, and 3 or an atom like it attacks. Protons on N, O, S and halogens are free to move, so the names are of the starting forms.", "total_charge": 0, "method": {"search": "A learned potential (OrbMol-v2), with a correction for the solvent that we fitted to DFT, searched at random for the complexes, intermediates and saddles, with protons passing directly or by way of the other molecules. It kept only paths on which the named etchant breaks the named bond, though a water may bind the centre too, and which leave the cluster's other bonds whole. So an attack by another of the molecules, on another bond or on a capping group may be faster. Most of that search ran on a quicker network that we taught to copy the potential, which then refined the lowest. A second search tried more of the waters on each metal, and other ways of sharing them and their protons, at the minima and saddles of the likelier paths, and a third did so again at those that then seemed to decide the barrier. DFT converged those that seemed clearly lower, and ωB97M-V chose among them. B3LYP-D4 binds each of a metal's ligands about 10 kJ/mol more weakly than ωB97M-V. That, and its liking for H₃O⁺, were then allowed for in choosing those forms, the paths and the side wells. All structures are closed shells, so no path by way of radicals, or of the solid's own electrons and holes, was searched.", "structures_and_vibrations": "B3LYP-D4 in PySCF, in a C-PCM continuum of water with SMD's radii (but at least 2 Å for metals), then converged the lowest candidates, followed each saddle downhill to both its ends by relaxations in short steps, and gave the vibrations, by differences of its forces. Its basis is def2-SVP on H to F, and def2-TZVP on heavier atoms without the main groups' f functions, with diffuse functions on N, chalcogens and halogens. Every structure, vibration and energy here is from DFT or beyond. ", "energies": "Final energies are single points by PySCF, in the def2-TZVPD basis with density fitting, in SMD's continuum of water at 25 °C, with SMD18's radii for Br and I and at least 2 Å for each metal. Elements past Kr have def2's scalar-relativistic core potentials, and there is no other relativity, no spin–orbit coupling and no counterpoise correction. The second continuum is C-PCM, with 1.2 times the van der Waals radii (1.32 Å for H, and at least 2.4 Å for metals) and no surface tensions. The values in a vacuum are on the same structures. There most ions with two or more negative charges don't bind their last electrons, which only the basis holds in. CCSD(T) is a composite estimate of its basis limit in a vacuum, with ωB97M-V's solvation energy added: Hartree–Fock in quadruple zeta, MP2's correlation extrapolated from triple and quadruple zeta (both by PySCF), and Psi4's DLPNO-CCSD(T) less its local MP2 in triple zeta, with its normal cut-offs, but for a tight one on pairs and looser ones on triples. The bases are jun-cc-pV(n+d)Z for H, B to F and Al to Cl, cc-pwCVnZ for the d block, and aug-cc-pwCVnZ less its highest diffuse shell for the heavier p block, with core potentials from Cu on. The d block's outer cores and the heavier p block's d shells are correlated, and other cores are frozen. On 14 small reactions of ours, the local approximation was 0.014 eV (0.6% of their mean size) from canonical CCSD(T) on average, and at most 0.04 eV (3%), and bound every complex a little too weakly.", "charges_and_bond_orders": "Charges, Wiberg's bond orders (both in intrinsic atomic orbitals) and frontier levels are ωB97M-V's in SMD. Atoms are numbered by their lines in that point's own structure, and angles are in degrees.", "free_energies": "A free energy adds to each method's energy the zero-point and thermal terms of a rigid rotor and harmonic oscillator, with Grimme's free-rotor entropy for soft modes, at 1 mol/L. Each state is the lowest arrangement that was found for it, with no symmetry number or entropy of conformers, so values are for one bond. Changes of conformer and of hydrogen bonds, the moves of protons away from an intermediate's centre or within the reactants' and products' complexes, and a metal's uptake of water are all taken to be fast.", "barriers_and_rates": "The barrier is the largest rise in free energy along the path, from the separate reactants, their complex, or any intermediate that is reached before that rise's top. B3LYP-D4, with estimated thermal terms, judges which minima off the path are so reached. But where such a minimum seemed deep enough to raise the barrier, and its way in lay within about 30 kJ/mol of that top, ωB97M-V at 25 °C settles it for all methods. Every method's barrier is along the path that is lowest by ωB97M-V, which needn't be its own lowest. Rates are Eyring's, with no tunnelling or recrossing. The continuum is that of pure water at 25 °C at every temperature, which is a rough stand-in for a hot or concentrated bath, and its own entropy is counted in the energy. Bringing molecules together costs a gas's entropy here, so a barrier from the separate reactants probably grows too fast with temperature, by roughly 15 kJ/mol in 100 K, and these rates give no reliable activation energy."}, "known_errors": "These calculations missed their check against measurements, in every method. On 31 measured rates of molecules in water, ωB97M-V's barriers are 13 kJ/mol (17%) off on average, which is over a hundredfold in rate. It orders 49 of 53 clearly different pairs of molecules' rates rightly, but its differences are about as far off as the measured ones are large. Against 19 etch rates of Si, Ge and their compounds, each taken as one site's barrier, it's 27 kJ/mol (30%) off, and orders only 16 of 21 clear pairs rightly, so it doesn't predict selectivities. Its 22 activation energies are 30 kJ/mol (51%) too low on average. No molecule tested an oxidation, fluoride's attack on Si, or any bond of Si or Ge but Si–O, and nothing tested HfO₂, ZrO₂, a low-k film or any III–V compound but AlN. For metals, ωB97M-V's barriers are 15 kJ/mol (29%) too low on average for eight exchanges on dissolved Al and Ga. Against nine etch rates of metals' oxides they are 44 (54%) too low, and order only 8 of 14 clear pairs rightly. In our own tests, three new searches in place of the one, with an earlier and less thorough way of following them up, moved 102 barriers by 4 kJ/mol (6%) on average, 13 of them by over 10, and by at most 26. Converging and vibrating the structures again in a triple-zeta basis on every atom moved 21 smaller cases' barriers by 1.2 kJ/mol (1.4%) on average, and by at most 4. The forces leave out the grid's response. Adding it, on a finer grid, moved 34 structures' free energies by 0.3 kJ/mol on average (0.4% of a typical barrier), and by at most 3.", "separate_reactants": {"about": "The zero of every level is the cluster alone at 1 mol/L, and the etchant together with its waters at 1 mol/L, each in the continuum. That leaves out the coming together of HSO₄⁻ and H₃O⁺ from a dilute bath, whose free energy is +21 kJ/mol by ωB97M-V at 1 mol/L, from three waters round each. Its metal has taken up no more water there, so the other levels include any that it then binds.", "cluster": {"centre": "In2", "centre's_charge": 1.33, "centre's_neighbours": [{"atoms": "In2–As5", "group": "AsH₂, which leaves", "length_ang": 2.59, "bond_order": 0.94, "charge": -0.16}, {"atoms": "In2–O1", "group": "OH", "length_ang": 2.078, "bond_order": 0.55, "charge": -1.02, "hydrogen_bonds_accepted": 0, "angle_from_the_leaving_atom": 128}, {"atoms": "In2–O3", "group": "OH₂", "length_ang": 2.346, "bond_order": 0.23, "charge": -0.73, "hydrogen_bonds_accepted": 0, "angle_from_the_leaving_atom": 106}, {"atoms": "In2–O4", "group": "OH", "length_ang": 2.08, "bond_order": 0.55, "charge": -1.02, "hydrogen_bonds_accepted": 0, "angle_from_the_leaving_atom": 128}], "highest_filled_eV": -8.872, "lowest_empty_eV": 0.272}, "etchant_with_its_waters": {"molecules": "HSO₄⁻ + H₃O⁺ + 2 H₂O", "highest_filled_eV": -10.471, "imaginary_modes_counted_as_real_per_cm": ["7i"]}}, "mechanism": "binding first: the metal takes a new group, beside its waters or in place of one, and the bond breaks afterwards", "lowest_path_found": [{"point": "the reactants' complex", "molecules": "AsInH₁₀O₄²⁺ + SO₄²⁻ + 2 H₂O", "free_energy_at_25_C_kJ_per_mol": {"ωB97M-V": -89.3, "PBE0-D3(BJ)": -86.3, "r²SCAN-D4": -89.0, "LC-ωPBE-D3(BJ)": -84.3, "ωB97M-V in C-PCM": -90.3}, "energy_without_thermal_terms_by_ωB97M-V_kJ_per_mol": -169.9, "centre": "In2", "centre's_charge": 1.31, "centre's_neighbours": [{"atoms": "In2–As5", "group": "AsH₂, which leaves", "length_ang": 2.575, "bond_order": 1.02, "charge": -0.08}, {"atoms": "In2–O1", "group": "OH₂", "length_ang": 2.192, "bond_order": 0.35, "charge": -0.75, "hydrogen_bonds_accepted": 0, "angle_from_the_leaving_atom": 130}, {"atoms": "In2–O3", "group": "OH₂", "length_ang": 2.316, "bond_order": 0.27, "charge": -0.74, "hydrogen_bonds_accepted": 0, "angle_from_the_leaving_atom": 106}, {"atoms": "In2–O4", "group": "OH₂", "length_ang": 2.23, "bond_order": 0.32, "charge": -0.74, "hydrogen_bonds_accepted": 0, "angle_from_the_leaving_atom": 126}, {"atoms": "In2–O12", "group": "OH₂", "length_ang": 2.327, "bond_order": 0.26, "charge": -0.74, "hydrogen_bonds_accepted": 0, "angle_from_the_leaving_atom": 103}], "imaginary_modes_counted_as_real_per_cm": ["68i"]}, {"point": "saddle 1", "what": "Between the two ends of its descents, In2–O6 forms.", "unstable_mode_per_cm": "13i", "that_mode_mostly_changes": ["In2–O6"], "free_energy_at_25_C_kJ_per_mol": {"ωB97M-V": -71.8, "PBE0-D3(BJ)": -55.8, "r²SCAN-D4": -67.7, "LC-ωPBE-D3(BJ)": -61.4, "ωB97M-V in C-PCM": -88.4}, "energy_without_thermal_terms_by_ωB97M-V_kJ_per_mol": -145.3, "centre": "In2", "centre's_charge": 1.26, "centre's_neighbours": [{"atoms": "In2–As5", "group": "AsH₂, which leaves", "length_ang": 2.592, "bond_order": 0.96, "charge": -0.13}, {"atoms": "In2–O3", "group": "OH₂", "length_ang": 2.366, "bond_order": 0.24, "charge": -0.74, "hydrogen_bonds_accepted": 0, "angle_from_the_leaving_atom": 102}, {"atoms": "In2–O4", "group": "OH₂", "length_ang": 2.443, "bond_order": 0.21, "charge": -0.76, "hydrogen_bonds_accepted": 0, "angle_from_the_leaving_atom": 99}, {"atoms": "In2–O6", "group": "O(S)", "length_ang": 2.588, "bond_order": 0.19, "charge": -1.01, "hydrogen_bonds_accepted": 1, "angle_from_the_leaving_atom": 96}, {"atoms": "In2–O11", "group": "OH₂", "length_ang": 2.209, "bond_order": 0.33, "charge": -0.73, "hydrogen_bonds_accepted": 0, "angle_from_the_leaving_atom": 174}, {"atoms": "In2–O12", "group": "OH₂", "length_ang": 2.397, "bond_order": 0.23, "charge": -0.74, "hydrogen_bonds_accepted": 0, "angle_from_the_leaving_atom": 98}, {"atoms": "In2–O13", "group": "OH₂", "length_ang": 2.496, "bond_order": 0.18, "charge": -0.75, "hydrogen_bonds_accepted": 0, "angle_from_the_leaving_atom": 94}]}, {"point": "intermediate 1", "what": "an intermediate with the bond whole, and a new group other than water on the metal", "molecules": "AsInH₈SO₇ + 3 H₂O", "free_energy_at_25_C_kJ_per_mol": {"ωB97M-V": -99.2, "PBE0-D3(BJ)": -95.2, "r²SCAN-D4": -97.5, "LC-ωPBE-D3(BJ)": -94.7, "ωB97M-V in C-PCM": -114.8}, "energy_without_thermal_terms_by_ωB97M-V_kJ_per_mol": -176.5, "centre": "In2", "centre's_charge": 1.28, "centre's_neighbours": [{"atoms": "In2–As5", "group": "AsH₂, which leaves", "length_ang": 2.579, "bond_order": 1.01, "charge": -0.1}, {"atoms": "In2–O1", "group": "OH₂", "length_ang": 2.347, "bond_order": 0.25, "charge": -0.74, "hydrogen_bonds_accepted": 0, "angle_from_the_leaving_atom": 102}, {"atoms": "In2–O3", "group": "OH₂", "length_ang": 2.321, "bond_order": 0.26, "charge": -0.74, "hydrogen_bonds_accepted": 0, "angle_from_the_leaving_atom": 101}, {"atoms": "In2–O4", "group": "OH₂", "length_ang": 2.189, "bond_order": 0.35, "charge": -0.75, "hydrogen_bonds_accepted": 0, "angle_from_the_leaving_atom": 128}, {"atoms": "In2–O8", "group": "O(S)", "length_ang": 2.167, "bond_order": 0.4, "charge": -0.99, "hydrogen_bonds_accepted": 0, "angle_from_the_leaving_atom": 125}]}, {"point": "saddle 2", "what": "Between the two ends of its descents, H22 moves from O11 to As5 and H23 moves from O6 to O11.", "unstable_mode_per_cm": "1014i", "that_mode_mostly_changes": ["O11–H22", "As5–H22"], "free_energy_at_25_C_kJ_per_mol": {"ωB97M-V": -4.6, "PBE0-D3(BJ)": -10.7, "r²SCAN-D4": -15.0, "LC-ωPBE-D3(BJ)": -18.8, "ωB97M-V in C-PCM": -6.6}, "energy_without_thermal_terms_by_ωB97M-V_kJ_per_mol": -69.1, "centre": "In2", "centre's_charge": 1.38, "centre's_neighbours": [{"atoms": "In2–As5", "group": "AsH₃, which leaves", "length_ang": 2.581, "bond_order": 0.8, "charge": 0.11}, {"atoms": "In2–O1", "group": "OH₂", "length_ang": 2.33, "bond_order": 0.26, "charge": -0.76, "hydrogen_bonds_accepted": 0, "angle_from_the_leaving_atom": 94}, {"atoms": "In2–O3", "group": "OH", "length_ang": 2.062, "bond_order": 0.57, "charge": -0.94, "hydrogen_bonds_accepted": 1, "angle_from_the_leaving_atom": 140}, {"atoms": "In2–O4", "group": "OH₂", "length_ang": 2.31, "bond_order": 0.26, "charge": -0.75, "hydrogen_bonds_accepted": 0, "angle_from_the_leaving_atom": 97}, {"atoms": "In2–O10", "group": "O(S)", "length_ang": 2.184, "bond_order": 0.37, "charge": -0.99, "hydrogen_bonds_accepted": 0, "angle_from_the_leaving_atom": 112}], "other_changing_bonds": [{"atoms": "As5–H22", "length_ang": 1.694, "bond_order": 0.62}, {"atoms": "O11–H22", "length_ang": 1.34, "bond_order": 0.31}]}, {"point": "intermediate 2", "what": "an intermediate with the bond whole, and a new group other than water on the metal", "molecules": "AsInH₁₀SO₈ + 2 H₂O", "free_energy_at_25_C_kJ_per_mol": {"ωB97M-V": -61.8, "PBE0-D3(BJ)": -44.8, "r²SCAN-D4": -56.5, "LC-ωPBE-D3(BJ)": -69.4, "ωB97M-V in C-PCM": -61.6}, "energy_without_thermal_terms_by_ωB97M-V_kJ_per_mol": -129.8, "centre": "In2", "centre's_charge": 1.43, "centre's_neighbours": [{"atoms": "In2–As5", "group": "AsH₃, which leaves", "length_ang": 2.696, "bond_order": 0.57, "charge": 0.32}, {"atoms": "In2–O1", "group": "OH", "length_ang": 2.078, "bond_order": 0.56, "charge": -1.01, "hydrogen_bonds_accepted": 0, "angle_from_the_leaving_atom": 96}, {"atoms": "In2–O3", "group": "OH₂", "length_ang": 2.264, "bond_order": 0.28, "charge": -0.74, "hydrogen_bonds_accepted": 0, "angle_from_the_leaving_atom": 96}, {"atoms": "In2–O4", "group": "OH₂", "length_ang": 2.294, "bond_order": 0.27, "charge": -0.75, "hydrogen_bonds_accepted": 0, "angle_from_the_leaving_atom": 95}, {"atoms": "In2–O9", "group": "O(S)", "length_ang": 2.217, "bond_order": 0.35, "charge": -1.0, "hydrogen_bonds_accepted": 0, "angle_from_the_leaving_atom": 87}, {"atoms": "In2–O11", "group": "OH₂", "length_ang": 2.293, "bond_order": 0.28, "charge": -0.74, "hydrogen_bonds_accepted": 0, "angle_from_the_leaving_atom": 173}]}, {"point": "saddle 3", "what": "Between the two ends of its descents, In2–As5 breaks.", "unstable_mode_per_cm": "59i", "that_mode_mostly_changes": ["In2–As5"], "free_energy_at_25_C_kJ_per_mol": {"ωB97M-V": -33.4, "PBE0-D3(BJ)": -6.8, "r²SCAN-D4": -25.9, "LC-ωPBE-D3(BJ)": -31.2, "ωB97M-V in C-PCM": -46.6}, "energy_without_thermal_terms_by_ωB97M-V_kJ_per_mol": -97.8, "centre": "In2", "centre's_charge": 1.5, "centre's_neighbours": [{"atoms": "In2–As5", "group": "AsH₃, which leaves", "length_ang": 3.239, "bond_order": 0.24, "charge": 0.2}, {"atoms": "In2–O1", "group": "OH₂", "length_ang": 2.294, "bond_order": 0.27, "charge": -0.74, "hydrogen_bonds_accepted": 0, "angle_from_the_leaving_atom": 145}, {"atoms": "In2–O3", "group": "OH", "length_ang": 2.046, "bond_order": 0.61, "charge": -0.98, "hydrogen_bonds_accepted": 0, "angle_from_the_leaving_atom": 90}, {"atoms": "In2–O4", "group": "OH₂", "length_ang": 2.354, "bond_order": 0.24, "charge": -0.73, "hydrogen_bonds_accepted": 0, "angle_from_the_leaving_atom": 139}, {"atoms": "In2–O10", "group": "O(S)", "length_ang": 2.139, "bond_order": 0.42, "charge": -0.98, "hydrogen_bonds_accepted": 0, "angle_from_the_leaving_atom": 80}, {"atoms": "In2–O11", "group": "OH₂", "length_ang": 2.336, "bond_order": 0.24, "charge": -0.73, "hydrogen_bonds_accepted": 0, "angle_from_the_leaving_atom": 66}, {"atoms": "In2–O12", "group": "OH₂", "length_ang": 2.352, "bond_order": 0.23, "charge": -0.71, "hydrogen_bonds_accepted": 0, "angle_from_the_leaving_atom": 72}]}, {"point": "the products' complex", "molecules": "InH₉SO₉ + AsH₃ + H₂O", "free_energy_at_25_C_kJ_per_mol": {"ωB97M-V": -63.4, "PBE0-D3(BJ)": -40.2, "r²SCAN-D4": -57.1, "LC-ωPBE-D3(BJ)": -65.2, "ωB97M-V in C-PCM": -75.1}, "energy_without_thermal_terms_by_ωB97M-V_kJ_per_mol": -123.3, "centre": "In2", "centre's_charge": 1.59, "centre's_neighbours": [{"atoms": "In2–As5", "group": "AsH₃, which leaves", "length_ang": 4.52, "bond_order": 0, "charge": 0.13}, {"atoms": "In2–O1", "group": "OH₂", "length_ang": 2.273, "bond_order": 0.28, "charge": -0.73, "hydrogen_bonds_accepted": 0}, {"atoms": "In2–O3", "group": "OH", "length_ang": 2.054, "bond_order": 0.6, "charge": -0.99, "hydrogen_bonds_accepted": 0}, {"atoms": "In2–O4", "group": "OH₂", "length_ang": 2.272, "bond_order": 0.28, "charge": -0.73, "hydrogen_bonds_accepted": 0}, {"atoms": "In2–O10", "group": "O(S)", "length_ang": 2.169, "bond_order": 0.38, "charge": -0.99, "hydrogen_bonds_accepted": 0}, {"atoms": "In2–O11", "group": "OH₂", "length_ang": 2.228, "bond_order": 0.3, "charge": -0.74, "hydrogen_bonds_accepted": 0}, {"atoms": "In2–O12", "group": "OH₂", "length_ang": 2.247, "bond_order": 0.29, "charge": -0.71, "hydrogen_bonds_accepted": 0}], "imaginary_modes_counted_as_real_per_cm": ["6i"]}], "barrier": {"at_25_C_kJ_per_mol": {"ωB97M-V": 94.6, "PBE0-D3(BJ)": 88.4, "r²SCAN-D4": 82.4, "LC-ωPBE-D3(BJ)": 75.9, "ωB97M-V in C-PCM": 108.1}, "range_over_the_methods_kJ_per_mol": 32.2, "that_range_as_percent_of_ωB97M-V's_barrier": 34, "by_ωB97M-V_it_runs": "from intermediate 1 to saddle 2", "its_parts_by_ωB97M-V_kJ_per_mol": {"energy_in_a_vacuum": 145.0, "the_continuum": -37.5, "zero_point_energy": -14.9, "thermal_enthalpy": -1.9, "minus_T_times_entropy": 3.9}, "the_same_rise_by_the_structures'_B3LYP-D4_kJ_per_mol": 90.2}, "rates": [{"celsius": 25, "barrier_by_ωB97M-V_kJ_per_mol": 94.6, "log10_of_the_rate_per_second_with_1_mol_per_L_of_etchant_with_its_parts_together": {"ωB97M-V": -3.8, "PBE0-D3(BJ)": -2.7, "r²SCAN-D4": -1.6, "LC-ωPBE-D3(BJ)": -0.5, "ωB97M-V in C-PCM": -6.1}}, {"celsius": 80, "barrier_by_ωB97M-V_kJ_per_mol": 95.2, "log10_of_the_rate_per_second_with_1_mol_per_L_of_etchant_with_its_parts_together": {"ωB97M-V": -1.2, "PBE0-D3(BJ)": -0.1, "r²SCAN-D4": 0.6, "LC-ωPBE-D3(BJ)": 1.6, "ωB97M-V in C-PCM": -3.2}}, {"celsius": 160, "barrier_by_ωB97M-V_kJ_per_mol": 96.2, "log10_of_the_rate_per_second_with_1_mol_per_L_of_etchant_with_its_parts_together": {"ωB97M-V": 1.4, "PBE0-D3(BJ)": 2.5, "r²SCAN-D4": 2.8, "LC-ωPBE-D3(BJ)": 3.6, "ωB97M-V in C-PCM": -0.3}}], "other_minima": [{"point": "intermediate 3", "what": "an intermediate with the bond whole, and a new group other than water on the metal", "molecules": "AsInH₈SO₇ + 3 H₂O", "free_energy_at_25_C_kJ_per_mol": {"ωB97M-V": -90.2, "PBE0-D3(BJ)": -77.6, "r²SCAN-D4": -86.1, "LC-ωPBE-D3(BJ)": -80.1, "ωB97M-V in C-PCM": -110.5}, "energy_without_thermal_terms_by_ωB97M-V_kJ_per_mol": -163.2, "centre": "In2", "centre's_charge": 1.26, "centre's_neighbours": [{"atoms": "In2–As5", "group": "AsH₂, which leaves", "length_ang": 2.59, "bond_order": 0.97, "charge": -0.14}, {"atoms": "In2–O1", "group": "OH₂", "length_ang": 2.291, "bond_order": 0.27, "charge": -0.73, "hydrogen_bonds_accepted": 0, "angle_from_the_leaving_atom": 112}, {"atoms": "In2–O3", "group": "OH₂", "length_ang": 2.323, "bond_order": 0.27, "charge": -0.75, "hydrogen_bonds_accepted": 0, "angle_from_the_leaving_atom": 99}, {"atoms": "In2–O4", "group": "OH₂", "length_ang": 2.329, "bond_order": 0.26, "charge": -0.74, "hydrogen_bonds_accepted": 0, "angle_from_the_leaving_atom": 99}, {"atoms": "In2–O6", "group": "O(S)", "length_ang": 2.333, "bond_order": 0.27, "charge": -0.96, "hydrogen_bonds_accepted": 2, "angle_from_the_leaving_atom": 168}, {"atoms": "In2–O8", "group": "O(S)", "length_ang": 2.354, "bond_order": 0.27, "charge": -1.0, "hydrogen_bonds_accepted": 0, "angle_from_the_leaving_atom": 108}]}], "net_reaction": {"about": "That bond's reaction with the neutral reagent, between separate molecules in the continuum with no explicit water, each at 1 mol/L but for water, which is pure. The form of O=S(=O)(O)[O][In]([OH])([OH])<-[OH2] that is used has O(S) and OH₂(In) in place of the named form's OH(In) and OH(S), since none was found that is clearly lower by ωB97M-V. Against eight measured equilibria, ωB97M-V's net reactions are 28 kJ/mol (109%) too favourable for the four in which HF replaces a borate's OH, and 6 (47%) off on average for the rest.", "smiles": "O=S(=O)(O)O + [OH][In]([OH])(<-[OH2])[AsH2] >> O=S(=O)(O)[O][In]([OH])([OH])<-[OH2] + [AsH3]", "free_energy_at_25_C_kJ_per_mol": {"ωB97M-V": -45.5, "PBE0-D3(BJ)": -38.0, "r²SCAN-D4": -42.7, "LC-ωPBE-D3(BJ)": -53.2, "CCSD(T)": -43.4, "ωB97M-V in C-PCM": -21.4}, "energy_without_thermal_terms_by_ωB97M-V_kJ_per_mol": -57.5}, "other_saddles_or_held_points": {"about": "These are the structures' own B3LYP-D4 energies, with no thermal terms, above the reactants' complex. None is on the paths above.", "list": [{"between": ["intermediate 3", "intermediate 1"], "is_a_saddle": true, "energy_kJ_per_mol": 21.6, "changing_bonds_ang": ["In–O 2.50"]}, {"between": ["intermediate 2", "an intermediate with the bond whole, and a new group other than water on the metal"], "is_a_saddle": true, "energy_kJ_per_mol": 69.7, "changing_bonds_ang": ["In–O 2.63"]}, {"between": ["the reactants' complex", "an intermediate with the bond whole, and no new group other than water on the metal"], "is_a_saddle": true, "energy_kJ_per_mol": 114.5, "changing_bonds_ang": ["As–H 1.68", "O–H 1.36"]}, {"between": ["the products' complex", "an intermediate with the bond whole, and a new group other than water on the metal"], "is_a_saddle": false, "energy_kJ_per_mol": 120.1, "changing_bonds_ang": ["In–As 4.21"]}, {"between": ["the reactants' complex", "intermediate 2"], "is_a_saddle": true, "energy_kJ_per_mol": 124.4, "changing_bonds_ang": ["In–O 2.32", "As–H 1.73", "O–H 1.30"]}, {"between": ["intermediate 1", "an intermediate with the bond whole, and a new group other than water on the metal"], "is_a_saddle": true, "energy_kJ_per_mol": 128.3, "changing_bonds_ang": ["In–O 2.57", "As–H 1.72", "O–H 1.31"]}]}, "starts_in_the_search": 9140, "doubts": ["Some of these results are doubtful; see the notes after them."], "series": ["In(OH)₂(H₂O) bound to an element of group V, in which what changes is the group that leaves", "M(OH)₂(H₂O)–AsH₂, in which what changes is the element M", "In(OH)₂(H₂O)–AsH₂ with each etchant"], "structures_ang": {"the separate cluster": ["O -0.539 2.284 -0.703", "In -0.107 0.570 0.389", "O -0.529 -0.839 -1.438", "O -1.982 0.349 1.265", "As 2.180 -0.184 1.342", "H 0.273 2.638 -1.095", "H -0.407 -1.780 -1.226", "H -1.444 -0.767 -1.762", "H -1.946 -0.334 1.951", "H 2.767 -0.292 -0.064", "H 1.734 -1.646 1.341"], "the reactants' complex": ["O -0.380 1.111 -0.906", "In 0.453 1.292 1.113", "O -1.788 1.268 1.699", "O 0.201 -0.729 2.021", "As 1.483 3.342 2.283", "O -2.988 -1.017 1.023", "S -2.394 -1.741 -0.138", "O -3.242 -2.860 -0.556", "O -2.191 -0.777 -1.259", "O -1.037 -2.252 0.289", "O 1.266 -1.909 -1.111", "O 2.308 0.171 0.266", "O 1.298 0.252 -2.812", "H 0.284 0.893 -1.620", "H -2.271 0.427 1.441", "H -0.278 -1.358 1.390", "H 1.052 -1.151 2.224", "H 0.290 4.210 1.887", "H 2.255 3.704 1.016", "H -1.097 0.412 -1.005", "H 0.828 0.141 -3.653", "H 1.717 -2.764 -1.177", "H 0.390 -2.088 -0.681", "H 2.009 -0.640 -0.228", "H 2.790 0.711 -0.382", "H -2.275 1.994 1.277", "H 1.315 -0.642 -2.401"], "saddle 1": ["O 0.354 3.750 -0.046", "In -0.222 -0.115 0.756", "O -1.535 1.817 0.384", "O -2.075 -0.688 -0.729", "As -1.190 -0.999 2.992", "O 0.354 -2.433 -0.238", "S 0.366 -2.767 -1.707", "O -1.032 -2.657 -2.208", "O 1.217 -1.743 -2.394", "O 0.905 -4.113 -1.922", "O 0.759 0.474 -1.134", "O 1.060 1.704 1.647", "O 2.067 -1.018 1.174", "H 0.777 3.816 -0.918", "H -2.123 1.621 -0.364", "H -2.777 -1.049 -0.164", "H -1.797 -1.443 -1.318", "H -2.515 -1.377 2.334", "H -0.604 -2.389 2.764", "H 0.240 4.665 0.257", "H -0.994 2.597 0.116", "H 0.195 1.054 -1.671", "H 0.975 -0.336 -1.708", "H 0.994 2.505 1.077", "H 2.006 1.497 1.708", "H 2.763 -0.566 0.671", "H 1.831 -1.808 0.639"], "intermediate 1": ["O 2.459 -0.904 1.042", "In 0.681 0.583 1.408", "O -1.155 1.884 0.842", "O -0.522 -1.180 0.925", "As 1.268 1.525 3.737", "O 2.831 -0.227 -1.507", "S 1.788 0.785 -1.791", "O 1.366 1.418 -0.471", "O 2.272 1.849 -2.664", "O 0.591 0.110 -2.372", "O 0.204 -2.383 -1.323", "O -1.841 1.045 -1.619", "O -3.031 -0.684 0.156", "H 2.709 -0.805 0.083", "H -1.465 1.668 -0.079", "H -0.183 -1.693 0.131", "H -1.482 -0.993 0.714", "H 1.385 0.117 4.316", "H -0.210 1.631 4.108", "H 0.388 -1.542 -1.808", "H -1.915 1.719 1.423", "H 1.049 -2.857 -1.307", "H 2.199 -1.833 1.159", "H -0.971 0.727 -1.973", "H -2.211 1.638 -2.290", "H -3.435 -1.476 -0.230", "H -2.770 -0.122 -0.609"], "saddle 2": ["O -1.561 -1.300 1.527", "In -0.753 0.721 0.693", "O -1.131 1.554 2.541", "O 0.635 2.474 0.111", "As -1.867 0.407 -1.614", "O 1.770 -1.230 -1.341", "S 1.578 -1.577 0.102", "O 2.826 -2.053 0.690", "O 0.477 -2.554 0.233", "O 1.173 -0.299 0.825", "O -0.159 -1.584 -3.108", "O -1.144 -0.599 4.125", "O 1.892 1.438 -1.986", "H -1.414 -1.266 2.507", "H -0.567 2.331 2.678", "H 0.136 3.260 -0.162", "H 1.145 2.172 -0.699", "H -2.000 1.776 -2.217", "H -3.305 0.049 -1.364", "H 0.153 -1.212 -3.951", "H 1.911 0.477 -1.762", "H -1.006 -0.697 -2.567", "H 0.613 -1.511 -2.468", "H -1.058 0.287 3.676", "H -0.253 -0.812 4.443", "H 2.821 1.698 -2.077", "H -0.909 -1.948 1.164"], "intermediate 2": ["O -2.013 -1.695 -0.995", "In -0.321 -0.503 -0.810", "O 1.152 -2.175 -0.414", "O -1.431 1.500 -0.690", "As 0.195 -0.302 -3.448", "O 0.637 2.810 0.468", "S 1.708 1.793 0.586", "O 1.595 1.088 1.900", "O 1.483 0.748 -0.497", "O 3.038 2.368 0.407", "O -0.586 -0.480 1.468", "O 2.686 -1.454 1.634", "O -2.974 0.899 1.525", "H -2.334 -1.933 -0.112", "H 0.704 -3.012 -0.210", "H -0.767 2.132 -0.306", "H 2.360 -0.544 1.828", "H 0.205 1.090 -4.010", "H 1.527 -0.819 -3.908", "H 1.733 -1.966 0.379", "H 2.529 -1.960 2.446", "H 0.136 0.080 1.847", "H -1.434 -0.018 1.668", "H -0.743 -1.001 -4.389", "H -2.118 1.405 0.012", "H -3.786 0.376 1.428", "H -3.181 1.573 2.192"], "saddle 3": ["O -1.221 0.286 -2.085", "In -0.650 -0.633 -0.062", "O -1.839 -2.296 -0.145", "O 0.991 -1.361 -1.585", "As -1.087 -0.449 3.142", "O 2.424 2.553 0.736", "S 2.073 1.181 0.395", "O 2.527 0.816 -0.977", "O 2.590 0.202 1.374", "O 0.541 1.084 0.395", "O 0.900 -1.877 1.165", "O -2.479 0.792 0.337", "O 0.805 1.805 -2.914", "H -0.494 0.874 -2.447", "H -2.665 -2.073 -0.600", "H 0.674 -1.349 -2.502", "H 1.704 -0.678 -1.541", "H -2.074 0.408 3.918", "H 0.139 0.029 3.901", "H 1.138 1.584 -3.797", "H 1.509 1.512 -2.289", "H -1.290 -1.698 3.983", "H 1.298 -2.566 0.608", "H -2.193 1.710 0.482", "H -2.947 0.544 1.152", "H -2.012 0.844 -2.014", "H 1.638 -1.243 1.368"], "the products' complex": ["O -0.447 0.499 -2.459", "In -0.685 -0.869 -0.660", "O -1.333 -2.423 -1.837", "O 1.539 -1.315 -0.793", "As 2.018 -1.228 2.945", "O 1.164 2.739 1.353", "S 0.999 1.845 0.214", "O 0.405 2.557 -0.958", "O 2.265 1.191 -0.184", "O 0.013 0.748 0.607", "O -2.675 0.087 -0.357", "O -0.842 -1.959 1.299", "O -2.370 2.683 -0.748", "H 0.202 0.171 -3.103", "H -1.172 -3.265 -1.386", "H 1.818 -1.602 -1.678", "H 2.003 -0.451 -0.618", "H 2.203 0.215 3.388", "H 3.289 -1.257 2.111", "H -2.638 3.225 0.010", "H -1.389 2.765 -0.793", "H 2.676 -1.818 4.183", "H -2.625 1.085 -0.494", "H -0.039 -1.827 1.860", "H -0.938 -2.921 1.198", "H -0.096 1.367 -2.125", "H -3.347 -0.243 -0.975"], "intermediate 3": ["O 1.689 -1.672 -0.422", "In 0.385 0.059 -1.167", "O 1.721 1.298 0.275", "O -0.878 -1.722 -1.977", "As 1.233 0.996 -3.428", "O -0.726 -0.465 0.816", "S -1.838 0.589 0.748", "O -1.556 1.251 -0.577", "O -3.142 -0.061 0.767", "O -1.673 1.550 1.848", "O 0.369 3.344 1.380", "O 1.639 -0.788 2.133", "O -1.392 -3.083 0.286", "H 2.560 -1.687 -0.853", "H 1.275 2.117 0.628", "H -1.692 -1.426 -2.416", "H -1.166 -2.327 -1.239", "H -0.168 0.925 -4.033", "H 1.030 2.432 -2.951", "H 1.861 -1.539 0.544", "H -1.233 -2.207 0.704", "H 0.067 4.023 0.758", "H -0.430 2.802 1.580", "H 1.810 -1.153 3.014", "H 0.666 -0.712 2.035", "H 1.910 0.749 1.065", "H -2.318 -3.293 0.480"]}, "notes_on_the_results": {"doubts": ["For saddle 1: the surface is so flat that the vibrations don't confirm it as a saddle."]}, "run_times": ["search by a learned potential (OrbMol-v2) plus a model of solvation (27 atoms): 737 s on 32 vCPUs (Intel Xeon).", "convergence of saddles, with the descents to their ends, by B3LYP-D4 in C-PCM water, in PySCF, 12 runs (27 atoms): 351 to 1,691 s each on 16 vCPUs (AMD EPYC, Intel Xeon).", "relaxation of the lowest candidates by B3LYP-D4 in C-PCM water, in PySCF, 9 runs (27 atoms): 107 to 1,208 s each on 16 vCPUs (AMD EPYC, Intel Xeon).", "search by a learned potential (OrbMol-v2) plus a model of solvation, 9 runs (11 to 27 atoms): 60 to 2,098 s each on 16 vCPUs (AMD EPYC, Intel Xeon).", "vibrations by B3LYP-D4 in C-PCM water, in PySCF, 9 runs (27 atoms): 657 to 1,074 s each on 32 vCPUs (AMD EPYC, Intel Xeon).", "def2-TZVPD single points in PySCF, in four functionals in SMD water, and in ωB97M-V also in C-PCM and a vacuum, 16 runs (27 atoms): 654 to 1,066 s each on 8 vCPUs (AMD EPYC, Intel Xeon).", "relaxation of the lowest candidates by B3LYP-D4 in C-PCM water, in PySCF, 5 runs (4 to 16 atoms): 17 to 240 s each on 4 vCPUs (AMD EPYC).", "vibrations by B3LYP-D4 in C-PCM water, in PySCF, 3 runs (4 to 11 atoms): 12 to 252 s each on 4 vCPUs (AMD EPYC).", "vibrations by B3LYP-D4 in C-PCM water, in PySCF, 4 runs (14 to 16 atoms): 167 to 256 s each on 16 vCPUs (AMD EPYC, Intel Xeon).", "def2-TZVPD single points in PySCF, in four functionals in SMD water, and in ωB97M-V also in C-PCM and a vacuum, 7 runs (4 to 16 atoms): 29 to 322 s each on 4 vCPUs (AMD EPYC).", "search by a learned potential (OrbMol-v2) plus a model of solvation, 2 runs (4 to 7 atoms): 15 to 141 s each on 4 vCPUs (AMD EPYC).", "relaxation of the lowest candidates by B3LYP-D4 in C-PCM water, in PySCF, 2 runs (14 atoms): 185 to 257 s each on 8 vCPUs (AMD EPYC, Intel Xeon)."]}